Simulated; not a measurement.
{"film": "amorphous La₂Si₂O₇", "guest": "Ni", "charge": "+1", "method": "Plane-wave PAW DFT in our DFT code, at Γ, in fixed periodic cells with one added atom of the guest. Many starts were proposed by a learned potential, and r²SCAN found every structure here, with a cutoff of 330 eV, coarse grids and a held total spin. Energies are single points at those structures, with a free spin and the program's search for lower electronic states, in r²SCAN, r²SCAN+rVV10 and PBEsol at 570 eV, and in HSE06 and DD-PBE0 at 510 eV. (The cutoffs are smooth, and the program's warnings quote their upper ends, 10% higher.) Another method may prefer another site, spin or path than r²SCAN's. DD-PBE0 is PBE0 with 1/ε∞ of exact exchange, here 0.31. A full shell with a wide gap was tested for a magnetic state only in r²SCAN. There is no spin–orbit coupling, and no thermal or zero-point term. A cell's highest filled and lowest empty Kohn–Sham levels are given where they lie at the guest, shifted for its images, which can put them outside the gap.", "cells": "The film is modelled by 6 periodic cells, with no surface, which were chosen from 8 for a low energy, a wide gap and few dangling bonds. First the learned potential PET-MAD-S 1.6 quenched them from the melt at a median rate of about 70 K/ps, with springs to keep hot anions from pairing. r²SCAN, in an earlier build of our DFT code, then aged each by keeping whichever of over 100 local disturbances lowered it, and r²SCAN+rVV10 relaxed it to zero stress. This record uses 2 of them.", "check_against_measurements": "This film and charge haven't been checked. In the method's main check, which it missed, singly charged ions' barriers in SiO₂ and As₂Se₃ were about a quarter too low. Six looser comparisons were from 56% too low to 31% too high, and four disputed or doubtful measurements were missed by factors of 2 to 9.", "known_errors": "Cells' barriers scatter by a median 21% of their mean. A missed chain leaves a barrier too high, and a missed site too low. Searched twice as hard from another seed, 11 barriers under 2.8 eV moved by a mean of 7% (37% at worst). Higher ones are usually too high: 11 moved by a mean of 12% (39% at worst), mostly downwards. The RPA, at r²SCAN's structures, differed from 113 full shells' barriers by a mean of 4%, and VASP's r²SCAN from 14 barriers by 1%. In cells four times as large, 9 barriers at charge +1 moved by a mean of 1.4%, and 3 other saddles weren't found again. Real films have rarer and deeper traps, and other defects, than a few small cells do.", "film_alone": {"atoms_in_a_cell": {"La": 20, "O": 70, "Si": 20}, "density_g_per_cm3": 4.71, "r²SCAN_permittivity_at_Γ_as_a_median_of_three_cells": {"static": 13.55, "optical": 3.24}, "gap_at_Γ_eV": {"r²SCAN": 4.78, "r²SCAN+rVV10": 4.72, "PBEsol": 4.19, "HSE06": 6.01, "DD-PBE0": 7.32}}, "definitions": "A cell's barrier is the highest top on the lowest chain of hops found that takes the guest from its lowest site to a site at least 10 Å away, and counts from the lowest site. The search, in r²SCAN, pulled the guest from the low sites in many directions, ran elastic bands between some of them, converged the saddles that mattered, and relaxed to both sides of each. The other methods were run only at the first site and r²SCAN's one or two highest tops, so they can miss their own highest. It's that atom's own barrier, with no field and no other defect. The charge is the whole cell's, and the barrier has no correction for its images. The film's strain energy is that of its atoms as they stand, with the guest taken away, over the untouched film. Its lasting change compares the last site with the first, each emptied and relaxed. Two of the film's atoms count as bonded up to 0.33 Å over their covalent radii's sum, unless both are Si, Ge, B or P and they share two or more N, O or C neighbours. A bond is listed as broken or made only if their distance also changes by over 0.5 Å, and a metal's contacts with metals, Si or Ge aren't listed.", "this_charge's_mean_energy_over_the_stablest_at_mid-gap_eV": {"HSE06": 0.5}, "methods_spread_percent_of_r²SCAN's": 14, "methods_agree_on_the_cells'_order": true, "rates": {"about": "log₁₀ of the rate a second of such a move, from each method's mean barrier, with an assumed prefactor of 10¹³ a second, no field, and the film and the charge unchanged. An error of 0.2 eV is 1.5 powers of ten at 400 °C.", "100 °C": {"r²SCAN": -15.4, "r²SCAN+rVV10": -15.4, "PBEsol": -14.3, "HSE06": -17.4, "DD-PBE0": -18.3, "r²SCAN's_slowest_and_fastest_cells": [-23.0, -7.8]}, "400 °C": {"r²SCAN": -2.7, "r²SCAN+rVV10": -2.7, "PBEsol": -2.1, "HSE06": -3.8, "DD-PBE0": -4.4, "r²SCAN's_slowest_and_fastest_cells": [-6.9, 1.5]}}, "by_cell": {"cell 1": {"search": "557 pulls and 18 bands met 211 sites and 39 converged saddles, in 19,900 force calls, of which the last 3,991 gained little or nothing. It had gone on from a lower site that was found after it first ended.", "r²SCAN": {"lowest_site": {"film's_bonds_changed": {"broken": {"La–O": 46, "Si–O": 2}, "made": {"La–O": 45, "Si–O": 2}}, "neighbours_Å": "O 1.75, O 1.83", "guest's_Bader_charge_e": 0.61, "cell's_moment_μB": 1.0, "guest's_Hirshfeld_moment_μB": 0.93, "highest_filled_level": {"over_the_film's_valence_edge_eV": 2.28, "share_on_the_guest": 0.8}, "lowest_empty_level": {"over_the_film's_valence_edge_eV": 3.85, "share_on_the_guest": 0.83}, "film's_strain_energy_eV": 0.99, "atoms_within_3.6_Å_of_the_guest_xyz": "O 1.01 -0.30 -1.41; O -1.22 0.38 1.31; Si -2.57 -0.52 1.18; O 0.28 -1.84 2.57; O -2.12 0.95 -2.25; La -0.36 -1.56 -2.95; O -3.39 -0.01 -0.15; O 0.02 3.47 0.43; O -2.50 -2.14 1.20; La 2.92 -1.62 -1.25"}, "highest_top": {"distance_from_the_lowest_site_Å": 8.2, "film's_bonds_changed_since_then": {"broken": {"La–O": 1}, "made": {"La–O": 2}}, "neighbours_Å": "O 1.91, O 2.09, O 2.32, La 2.74", "guest's_Bader_charge_e": 0.7, "cell's_moment_μB": 1.0, "guest's_Hirshfeld_moment_μB": 0.92, "highest_filled_level": {"over_the_film's_valence_edge_eV": 2.02, "share_on_the_guest": 0.88}, "lowest_empty_level": {"over_the_film's_valence_edge_eV": 3.7, "share_on_the_guest": 0.76}, "film's_strain_energy_eV": 1.6, "atoms_within_3.6_Å_of_the_guest_xyz": "O 0.18 1.59 -1.04; O 0.30 -1.88 0.87; O 0.31 0.39 2.27; Si 1.64 -2.07 -0.11; O -2.40 0.18 -1.10; O 2.53 -0.76 0.21; La -1.82 1.91 0.71; Si 0.43 -1.23 2.40; O 1.20 -2.08 -1.63; O -2.39 -0.06 1.84; La 2.39 0.53 -1.86; La -1.29 0.94 -3.01"}, "hops": [{"top_eV": 1.79, "neighbours_at_the_top_Å": "O 1.99, O 2.02, O 2.13, O 2.35, La 3.70", "next_site_eV": 1.5, "neighbours_there_Å": "O 1.89, O 2.00, O 2.08, La 3.04", "guest_moves_Å": 3.5, "film's_largest_move_Å": 1.0, "lesser_sites_passed": 2}, {"top_eV": 2.1, "neighbours_at_the_top_Å": "O 1.77, O 1.85, La 3.08", "next_site_eV": 1.4, "neighbours_there_Å": "O 1.90, O 1.95, O 2.00, La 2.97", "guest_moves_Å": 2.0, "film's_largest_move_Å": 0.7}, {"top_eV": 1.85, "neighbours_at_the_top_Å": "O 1.96, O 1.96, O 2.31, O 2.43", "next_site_eV": 1.67, "neighbours_there_Å": "O 2.02, O 2.12, O 2.14, O 2.31", "guest_moves_Å": 2.9, "film's_largest_move_Å": 0.6, "lesser_sites_passed": 3}, {"top_eV": 2.66, "neighbours_at_the_top_Å": "O 1.91, O 2.09, O 2.32, La 2.74", "next_site_eV": 1.4, "neighbours_there_Å": "O 1.99, O 2.06, O 2.12, O 2.15, La 2.87, La 3.02", "guest_moves_Å": 4.1, "film's_largest_move_Å": 0.6, "lesser_sites_passed": 7}, {"top_eV": 1.55, "neighbours_at_the_top_Å": "O 2.03, O 2.07, O 2.12, O 2.35, La 2.85, La 2.99", "next_site_eV": 1.22, "neighbours_there_Å": "O 1.94, O 2.04, O 2.05, O 2.20", "guest_moves_Å": 0.4, "film's_largest_move_Å": 1.3}], "film's_bonds_changed_at_the_end": {"broken": {"La–O": 2}, "made": {"La–O": 1}}, "lasting_change_in_the_film_eV": 0.0}}, "cell 2": {"search": "496 pulls and 18 bands met 219 sites and 39 converged saddles, in 17,989 force calls, of which the last 1,010 gained little or nothing.", "r²SCAN": {"lowest_site": {"film's_bonds_changed": {"broken": {"La–O": 29, "Si–O": 1}, "made": {"La–O": 27, "Si–O": 1}}, "neighbours_Å": "O 1.89, O 1.93, O 1.98", "guest's_Bader_charge_e": 0.69, "cell's_moment_μB": 1.0, "guest's_Hirshfeld_moment_μB": 0.92, "highest_filled_level": {"over_the_film's_valence_edge_eV": 1.94, "share_on_the_guest": 0.88}, "lowest_empty_level": {"over_the_film's_valence_edge_eV": 4.25, "share_on_the_guest": 0.56}, "film's_strain_energy_eV": 0.53, "atoms_within_3.6_Å_of_the_guest_xyz": "O 0.41 0.59 -1.75; O -0.18 -0.42 1.88; O -0.98 -1.65 -0.49; O 0.77 2.01 1.61; Si -0.27 1.11 2.50; Si 1.26 -0.57 -2.55; O 2.27 -1.29 -1.42; Si -2.21 -1.55 -1.55; La 1.45 -2.00 1.99; O -1.81 1.44 2.20; La -2.79 -0.77 1.37; O -1.17 3.10 -0.87; O -2.20 -0.46 -2.77; La -1.49 1.77 -2.74"}, "highest_top": {"distance_from_the_lowest_site_Å": 9.4, "film's_bonds_changed_since_then": {"broken": {"La–O": 3}, "made": {"La–O": 3}}, "neighbours_Å": "O 1.88, O 1.91, La 2.92", "guest's_Bader_charge_e": 0.71, "cell's_moment_μB": 1.0, "guest's_Hirshfeld_moment_μB": 0.93, "highest_filled_level": {"over_the_film's_valence_edge_eV": 1.68, "share_on_the_guest": 0.86}, "lowest_empty_level": {"over_the_film's_valence_edge_eV": 3.17, "share_on_the_guest": 0.8}, "film's_strain_energy_eV": 0.58}, "hops": [{"top_eV": 0.69, "neighbours_at_the_top_Å": "O 1.93, O 2.02, O 2.36, O 2.38, La 2.99", "next_site_eV": 0.02, "neighbours_there_Å": "O 1.89, O 1.92, O 1.98", "guest_moves_Å": 0.0, "film's_largest_move_Å": 0.6, "lesser_sites_passed": 1}, {"top_eV": 1.5, "neighbours_at_the_top_Å": "O 1.84, O 1.86, O 2.36, O 2.38, La 2.78", "next_site_eV": 0.9, "neighbours_there_Å": "O 1.86, O 1.87, O 1.98, La 2.96, La 3.55", "guest_moves_Å": 2.4, "film's_largest_move_Å": 1.8, "lesser_sites_passed": 2}, {"top_eV": 1.32, "neighbours_at_the_top_Å": "O 1.86, O 2.00, O 2.06, La 3.32", "next_site_eV": 0.45, "neighbours_there_Å": "O 1.95, O 1.97, O 2.02, O 2.20, La 2.81", "guest_moves_Å": 3.3, "film's_largest_move_Å": 1.3, "lesser_sites_passed": 4}, {"top_eV": 1.09, "neighbours_at_the_top_Å": "O 1.99, O 2.05, O 2.09, O 2.21", "next_site_eV": 0.48, "neighbours_there_Å": "O 1.91, O 2.02, O 2.02, La 3.08", "guest_moves_Å": 1.4, "film's_largest_move_Å": 1.3, "lesser_sites_passed": 1}, {"top_eV": 1.16, "neighbours_at_the_top_Å": "O 1.90, O 1.99, O 2.37, O 2.38, La 3.08, La 3.08", "next_site_eV": 0.5, "neighbours_there_Å": "O 2.00, O 2.07, O 2.09, O 2.23, La 2.67", "guest_moves_Å": 2.5, "film's_largest_move_Å": 1.6, "lesser_sites_passed": 3}, {"neighbours_at_the_top_Å": "O 1.88, O 1.91, La 2.92", "next_site_eV": 0.81, "neighbours_there_Å": "O 1.91, O 2.00, O 2.00", "guest_moves_Å": 3.6, "film's_largest_move_Å": 1.0, "lesser_sites_passed": 3}], "film's_bonds_changed_at_the_end": {"broken": {"La–O": 1}, "made": {"La–O": 2}}, "lasting_change_in_the_film_eV": -0.03}}}, "doubts": ["Some of these results are doubtful; see the notes after them."], "notes_on_the_results": {"doubts": ["The search in cell 2 was still finding lower chains or sites near its end."]}, "run_times": ["further relaxations at one charge, in r²SCAN at the searches' cutoff, in our DFT code, 2 runs (111 atoms): 155 to 160 s each on one H100.", "a stretch of the search for hops, in r²SCAN at the searches' cutoff, in our DFT code, 5 runs (111 atoms): 192 to 4,223 s each on one H100.", "bands that could complete a lower chain, in r²SCAN at the searches' cutoff, in our DFT code, 2 runs (111 atoms): 123 to 158 s each on one H100.", "relaxations of the film with the guest taken out, in r²SCAN at the searches' cutoff, in our DFT code, 3 runs (110 atoms): 320 to 398 s each on 4 vCPUs (AMD EPYC 9755).", "single points in r²SCAN, with the search for lower states, in our DFT code, 9 runs (110 to 111 atoms): 75 to 1,409 s each on 8 vCPUs (AMD EPYC 9755, Intel Xeon 6975P-C).", "single points in r²SCAN, then r²SCAN+rVV10, then PBEsol, with the search for lower states, in our DFT code, 5 runs (111 atoms): 438 to 650 s each on 8 vCPUs (AMD EPYC 9755, Intel Xeon 6975P-C).", "single points in HSE06, then DD-PBE0, with the search for lower states, in our DFT code, 5 runs (111 atoms): 31 to 47 s each on one H100."]}